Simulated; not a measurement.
{"formula": "TiV4W5", "space_group": "P4/mmm", "property": "optical response and colour of a metal", "method": {"name": "r²SCAN", "program": "dft", "known_error": "In our tests on 21 metals, its reflectance near 633 nm missed the measured one by 4 percentage points in the median, but by 19 to 28 in copper, TiN and AuAl₂, and in an earlier test by 38 in VN."}, "notes": ["The spectrum is that of independent particles, without local fields or spin–orbit coupling. The free electrons' damping isn't calculated, but taken as 0.1 eV. The transitions between bands are smeared by 0.1 eV, and their lifetimes, which would smooth peaks and dips, are left out.", "A reflectance is a flat surface's at normal incidence, and the colour is that of its mirror reflection in daylight. They and ε are means over polarisations. The film is free-standing and has that mean ε, and the sunlight is AM1.5G. The sphere is far smaller than the wavelength, and a value for a range is a mean over photon energy.", "The lowest plasmon is taken as the first energy at which ε₁ rises through zero with an ε₂ under 2, or under 5 if that zero is sharp. The strongest peak of energy loss can lie far higher. Over 8 eV ε₁ often grazes zero, so the plasmon can be many eV wide, and another zero could have counted. Its energy hasn't been tested against measurement."], "values": {"unscreened_plasma_energy_of_free_electrons_eV": 6.61, "least_unscreened_plasma_energy_over_polarisations_eV": 5.25, "polarisation_of_plasmon_and_onset": "across c", "lowest_plasmon_eV": 16.2, "interband_onset_eV": null, "reflectance_percent": {"450 nm": 54, "550 nm": 55, "633 nm": 57, "650 nm": 57}, "permittivity_at_633_nm": {"ε1": 0.26, "ε2": 24}, "interband_ε2": {"0.5 eV": 71, "0.75 eV": 29, "1 eV": 19, "1.25 eV": 20, "1.5 eV": 21, "2 eV": 24, "3 eV": 20, "5 eV": 22}, "colour_CIELAB": {"L*": 79, "a*": 0, "b*": 2, "C*": 2}, "sunlight_absorbed_by_an_opaque_piece_percent": 35, "daylight_through_a_10_nm_film_percent": 19, "width_of_hyperbolic_range_eV": 0.0, "absorption_of_a_small_sphere_in_water_um2_per_um3": {"400 to 700 nm": 11, "700 to 1350 nm": 5.0}, "mean_interband_ε2_from_800_to_2500_nm": 27}, "structure": {"cell": {"a": 3.077, "c": 15.534}, "sites": [["Ti", "1a", 0, 0, 0], ["V", "2g", 0, 0, 0.2039], ["V", "2g", 0, 0, 0.4017], ["W", "1d", 0.5, 0.5, 0.5], ["W", "2h", 0.5, 0.5, 0.1081], ["W", "2h", 0.5, 0.5, 0.3033]], "relaxed_in": "r²SCAN", "starting_structure": "a calculated one from the Alexandria database"}, "ground_state": {"method": "r²SCAN", "program": "dft", "energy_above_hull_meV_per_atom": 46, "magnetic_order": "none"}, "notes_on_the_results": {"notes": ["The free electrons' plasma energy is 6.61 eV (7.2 across c and 5.2 along c). The plasmon is given for light polarised across c, where the crystal conducts best. That polarisation's ε₁ first rises through zero at 2.05 eV, but with an ε₂ of 24 that is too damped to count as a plasmon. The lowest zero that is sharp, or has little loss, is the plasmon at 16.20 eV.", "Up to 8 eV, the mean ε₂ of the transitions between bands has local peaks of 24 at 1.9 eV and 24 at 4.9 eV. For light polarised across c, the ε₂ of the transitions between bands is already over 1 at 0.3 eV, the lowest energy that is looked at, so no onset is given. A clear window, in which it stays under 1 just above the plasmon, is looked for only where the plasmon lies under 5 eV.", "At 633 nm, by axis, ε is −0.38 + 24i across c and 1.6 + 25i along c.", "Between 0.5 and 5 eV, a small sphere of it in water absorbs with its most prominent peak at 4.44 eV, where its cross-section for each volume is 27 μm² per μm³ and ε is −0.30 + 16i for the polarisation that absorbs most. The sphere's plasmon needs ε₁ near −3.5 and a small ε₂.", "From 1.63 eV to 2.05 eV, ε₁ is negative for one polarisation and positive for another, and that is the widest of several such stretches. But to count as hyperbolic it has to be larger in size than ε₂ in both, and no such range is 0.05 eV wide. Within that stretch it comes nearest at 1.79 eV, where ε is −1.6 + 24i across c and 1.6 + 25i along c."]}, "run_times": {"this_property": ["r²SCAN single point with independent-particle optics (10 atoms, 392 k-points, 166 bands, k·p interpolation between the k-points): 2.5 min on 4 vCPUs (AMD EPYC)."]}}